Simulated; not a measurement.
{"title": "Dissociative adsorption, on bare Ti(0001): ZnEt₂ dissociates at its bond to Et", "sort": "dissociative adsorption", "process": "Steps of this sort occur in chemical vapour and atomic layer deposition. These molecules and this surface are one of many combinations that were calculated for comparison, and need not be a working process.", "equation": "ZnEt₂ → ZnEt* + Et*", "notation": "A star marks what is bound to the surface. Et is ethyl.", "surface": "bare Ti(0001)", "molecules": ["ZnEt₂, diethylzinc (DEZ)"], "series": [{"series": "on several surfaces: ZnEt₂ dissociates at its bond to Et", "what_changes": "the surface", "here": "bare Ti(0001)"}], "method": {"slab": "The slab was cut from the bulk crystal, with 4 atomic layers. The lowest 2 are held at the bulk's places. The cell has r²SCAN+rVV10's own lattice constants. For this record DFT relaxed all but the 32 held atoms of the slab's 64 (Ti₆₄), in a periodic cell of 11.71 by 11.71 Å at 120° (1.19 nm²) that is 25 Å high.", "dft": "Plane-wave PAW DFT in our DFT code, with a cutoff of 510 eV (around which the plane waves fade out), a 3×3 mesh of k-points centred on Γ, Gaussian smearing of 0.2 eV and a dipole correction. Each gas is one molecule in a box, at the same cutoff. Structures were converged on r²SCAN+rVV10's own forces, to 0.03 eV/Å unless a doubt says otherwise, by our optimiser, in which a learned potential only chooses the next point. Each energy is then a single point with a search for lower electronic states, magnetic ones included. That search keeps the metal's magnetic order.", "search": "Paths were searched with the potential PET-MAD (PET-MAD-S 1.6, learned from r²SCAN without spin), with D3(BJ) added. From 4 choices of reacting atoms it relaxed 220 poses with the bonds half made, tried to climb from 32 of them to saddles, and drove the bonds from 20 other starts, and found 16 paths, repeats included. The choices were of these sorts: over one Ti atom; with the molecule's Zn brought to a Ti atom bonded to nine Ti, and its C to a Ti atom bonded to nine Ti. A second learned potential made 143 further searches for saddles and relaxed 200 poses of the adsorbed gas. The path that is given began as the second potential's proposal. 5 of the lowest paths were then tried in DFT. The record gives one that runs downhill from the gas if there is one, and otherwise the lowest, preferring those without side reactions. Each saddle has a negative curvature in DFT, and was followed down on both sides. A lower path, or another reaction altogether, may exist. Any barrier between the gas and the path's start wasn't searched for in DFT.", "zero_point_terms": "They are harmonic, from the vibrations of 17 atoms at and around the reacting bonds, with all the others held. Each is for r²SCAN+rVV10's own states, and needn't suit a method whose value is between others.", "warnings": "The optimiser's points go through the program's interface for dynamics, which can warn of a trajectory's energy whenever the search jumps to an unrelated structure. A real change of electronic state at a given structure shows against its single point, and is then listed as a doubt."}, "known_errors": ["This sort of step missed our check against measurements. Against 10 barriers from the gas to the dissociation of H₂, CH₄ and NH₃ on elemental metals, derived from experiments, r²SCAN+rVV10 was off by 0.34 eV on average (55% of their mean size), and too low in 9. Of 24 differences over 0.3 eV between those cases, r²SCAN+rVV10 had the right sign in 24, and was off by 0.26 eV (35%) on average. Most of the references are for a rigid face, where ours relaxes. That of H₂ on Ru is on the way in from the gas, where ours is a later saddle. No precursor was checked.", "In 97 random steps of this kind, searched with one potential, a second search with twice the tries found a path more than 0.1 eV lower, or one with no barrier, in 16, where barriers averaged 0.9 eV. Three slower ones hadn't ended, and neither search can find a mechanism that wasn't among its routes.", "On our structures, mostly of non-metals, VASP's single points repeated 133 of r²SCAN+rVV10's barriers to 0.008 eV on average (1% of their mean size), and 159 reaction energies to 0.012 eV (1%). A finer k-mesh moved such values by under 0.01 eV on average (under 1%), and by 0.17 eV at most.", "Energies are electronic ones, extrapolated to no smearing, with no zero-point, thermal or entropy terms and no spin–orbit coupling. They hold for this slab and coverage, and the slab's size wasn't varied for this case."], "doubts": ["Some of these results are doubtful; see the notes after them."], "reacting_bonds": {"site_and_mechanism": "with the molecule's Zn brought to a Ti atom bonded to nine Ti, and its C to a Ti atom bonded to nine Ti", "bonds_to_break": ["Zn65–C74"], "pairs_that_the_search_drew_together": ["Zn65–Ti57", "C74–Ti58"]}, "outcome": "One saddle was found on the path.", "values": [{"quantity": "barrier", "definition": "The energy of the saddle less that of the path's start.", "eV": {"r²SCAN+rVV10": 0.17, "rev-vdW-DF2": 0.23, "RPBE": 0.05}, "agreement": "The slab's 2 methods with dispersion span 0.06 eV, or 35% of r²SCAN+rVV10's value.", "zero_point_term_to_add_eV": {"r²SCAN+rVV10": -0.02}}, {"quantity": "saddle's energy from the gas", "definition": "The energy of the saddle less that of the reactants apart. It's negative where the saddle lies below the gas's level.", "eV": {"r²SCAN+rVV10": -1.72, "rev-vdW-DF2": -1.91, "RPBE": -0.79}, "zero_point_term_to_add_eV": {"r²SCAN+rVV10": -0.08}}, {"quantity": "reverse barrier", "definition": "The energy of the saddle less that of the path's end.", "eV": {"r²SCAN+rVV10": 1.23, "rev-vdW-DF2": 1.09, "RPBE": 1.05}, "agreement": "The slab's 2 methods with dispersion span 0.14 eV, or 11% of r²SCAN+rVV10's value.", "zero_point_term_to_add_eV": {"r²SCAN+rVV10": -0.05}}, {"quantity": "adsorption energy", "definition": "The energy of the path's start less that of the reactants apart. It's negative where the gas binds, before it reacts. Only places near the reacting sites were searched.", "eV": {"r²SCAN+rVV10": -1.89, "rev-vdW-DF2": -2.14, "RPBE": -0.84}, "zero_point_term_to_add_eV": {"r²SCAN+rVV10": -0.05}}, {"quantity": "reaction energy", "definition": "The energy of the path's end less that of the reactants apart. It's negative where the step releases energy. The product is the minimum in which this path ends, and may not be the lowest.", "eV": {"r²SCAN+rVV10": -2.95, "rev-vdW-DF2": -3.0, "RPBE": -1.84}, "zero_point_term_to_add_eV": {"r²SCAN+rVV10": -0.03}}], "rate_constants": {"about": "log₁₀ of rates in s⁻¹ over one saddle at one site, by harmonic transition-state theory. Each takes its method's energies, and r²SCAN+rVV10's quantum vibrations of the atoms that the zero-point terms cover, with those under 50 cm⁻¹ raised to that. The spread is that of the methods with dispersion. It isn't the whole error, since tunnelling, other paths, anharmonic motion and the other atoms' entropy are left out. None is given where a barrier is too low for the theory, or from a molecule that the method binds by under 3kT. They haven't been checked against measurements, and aren't rates of growth or etching.", "tables": [{"of": "From the path's start over the saddle. The molecule can desorb instead, so this doesn't rank gases by how readily they react.", "rates": [{"celsius": 100, "log10_per_second": {"r²SCAN+rVV10": 11.1, "rev-vdW-DF2": 10.3, "RPBE": null}, "spread_in_decades": 0.8}, {"celsius": 200, "log10_per_second": {"r²SCAN+rVV10": 11.6, "rev-vdW-DF2": 11.0, "RPBE": null}, "spread_in_decades": 0.6}, {"celsius": 300, "log10_per_second": {"r²SCAN+rVV10": 12.0, "rev-vdW-DF2": 11.4, "RPBE": null}, "spread_in_decades": 0.6}, {"celsius": 400, "log10_per_second": {"r²SCAN+rVV10": 12.2, "rev-vdW-DF2": 11.8, "RPBE": null}, "spread_in_decades": 0.4}]}, {"of": "Backwards from the path's end over the saddle.", "rates": [{"celsius": 100, "log10_per_second": {"r²SCAN+rVV10": -3.5, "rev-vdW-DF2": -1.6, "RPBE": -1.1}, "spread_in_decades": 1.9}, {"celsius": 200, "log10_per_second": {"r²SCAN+rVV10": -0.1, "rev-vdW-DF2": 1.4, "RPBE": 1.9}, "spread_in_decades": 1.5}, {"celsius": 300, "log10_per_second": {"r²SCAN+rVV10": 2.2, "rev-vdW-DF2": 3.4, "RPBE": 3.7}, "spread_in_decades": 1.2}, {"celsius": 400, "log10_per_second": {"r²SCAN+rVV10": 3.7, "rev-vdW-DF2": 4.8, "RPBE": 5.1}, "spread_in_decades": 1.1}]}]}, "notes": ["A separate search over sites and conformers found no product of this equation alone that lies more than 0.05 eV below this path's.", "In the potential, 15 of the 16 paths that were found reached the product with no saddle.", "rev-vdW-DF2's values are less sure, since the program warned of the surface before the step, the path's start, the saddle and the path's end (unconfirmed state, density in vacuum).", "In rev-vdW-DF2 the atoms' moments differ much from r²SCAN+rVV10's in the surface before the step, the path's start, the saddle and the path's end.", "In RPBE the atoms' moments differ much from r²SCAN+rVV10's in the surface before the step, the path's start, the saddle and the path's end."], "states": {"about": "All of these are r²SCAN+rVV10's, unless a key names another method. An atom's number is its place in the cell, and a bonded neighbour is any atom within about 1.3 times the sum of the covalent radii, which at a saddle can be a mere contact. Energies count from the surface before the step, with any arriving gas far away. An imaginary wavenumber is from DFT's curvature along a direction that the optimiser's model gave, so its size is a lower limit. Bader's charges are left out where their basins were doubtful, and on a slab with covalent bonds between like atoms, where their signs can mislead. Löwdin's are on another scale, and are too positive by the electrons that their orbitals miss, as their mean shows. Atoms' moments are Hirshfeld's. Where a molecule has no bound empty level, its LUMO is a state of its box. A d band's centre is taken from 10 eV below the Fermi level to 5 eV above. The dipole is the whole cell's, and is positive where its positive end is on top.", "in_order": [{"state": "the surface before the step", "is": "a minimum", "bonded_neighbours_Å": {"Ti57": "9 Ti at 2.77 to 2.93", "Ti58": "9 Ti at 2.77 to 2.93"}, "loewdin_charges_e": {"Ti57": 0.2, "Ti58": 0.2, "mean of all atoms": 0.18}, "moments_muB": {"cell": 0.58, "Ti57": -1.5, "Ti58": -1.5}, "work_function_eV": 4.06, "d_band_centres_from_the_fermi_level_eV": {"Ti57": 1.01, "Ti58": 1.0}, "cell's_moment_by_method_muB": {"r²SCAN+rVV10": 0.6, "rev-vdW-DF2": 13.9, "RPBE": 1.9}, "dipole_e_Å": 0.01}, {"state": "the arriving gas", "is": "a molecule of ZnC₄H₁₀", "lengths_Å": {"Zn65–C74": 1.93}, "bonded_neighbours_Å": {"Zn65": "C67 1.93, C74 1.93", "C74": "H79 1.10, H78 1.10, C73 1.53, Zn65 1.93"}, "bader_charges_e": {"Zn65": 0.78, "C74": -0.31}, "loewdin_charges_e": {"Zn65": 1.12, "C74": -0.78, "mean of all atoms": 0.04}, "homo_lumo_gap_eV": {"r²SCAN+rVV10": 5.15}}, {"state": "the path's start", "is": "a minimum", "energy_eV": -1.89, "lengths_Å": {"Zn65–C74": 2.22, "Zn65–Ti57": 2.73, "C74–Ti58": 2.05}, "bonded_neighbours_Å": {"Ti57": "9 Ti at 2.69 to 2.97, Zn65 2.73", "Ti58": "H79 1.99, H78 1.99, C74 2.05, Zn65 2.70, 9 Ti at 2.85 to 3.20", "Zn65": "C67 1.98, C74 2.22, Ti58 2.70, Ti57 2.73, Ti53 2.73", "C74": "H78 1.15, H79 1.15, C73 1.51, Ti58 2.05, Zn65 2.22"}, "loewdin_charges_e": {"Ti57": 0.06, "Ti58": 0.2, "Zn65": 1.09, "C74": -0.61, "mean of all atoms": 0.15}, "moments_muB": {"cell": 3.64, "Ti57": -0.69, "Ti58": -0.37, "Zn65": -0.07, "C74": -0.04}, "work_function_eV": 3.67, "dipole_e_Å": 0.28, "other_bonds_since_the_reactants": "Ti53–Zn65, Ti58–Zn65, Ti58–H78 and Ti58–H79 formed"}, {"state": "the saddle", "is": "a saddle", "energy_eV": -1.72, "lengths_Å": {"Zn65–C74": 2.63, "Zn65–Ti57": 2.74, "C74–Ti58": 2.01}, "imaginary_wavenumber_per_cm": 53, "bonded_neighbours_Å": {"Ti57": "Zn65 2.74, 9 Ti at 2.76 to 2.95", "Ti58": "H79 1.92, H78 2.04, C74 2.01, 9 Ti at 2.77 to 3.10, Zn65 3.13", "Zn65": "C67 1.97, Ti53 2.66, Ti57 2.74, Ti56 3.06, Ti58 3.13", "C74": "H78 1.15, H79 1.18, C73 1.50, Ti58 2.01"}, "loewdin_charges_e": {"Ti57": 0.13, "Ti58": 0.21, "Zn65": 0.98, "C74": -0.55, "mean of all atoms": 0.15}, "moments_muB": {"cell": 3.82, "Ti57": -0.67, "Ti58": -0.31, "Zn65": -0.08, "C74": -0.04}, "work_function_eV": 3.98, "dipole_e_Å": 0.07, "other_bonds_since_the_reactants": "Ti53–Zn65, Ti56–Zn65, Ti58–H78 and Ti58–H79 formed"}, {"state": "the path's end", "is": "a minimum", "energy_eV": -2.95, "lengths_Å": {"Zn65–C74": 4.43, "Zn65–Ti57": 3.8, "C74–Ti58": 2.4}, "bonded_neighbours_Å": {"Ti57": "H77 2.03, C74 2.32, C73 2.51, 9 Ti at 2.81 to 2.98", "Ti58": "C74 2.40, 9 Ti at 2.81 to 3.02", "Zn65": "C67 1.97, Ti53 2.70, Ti52 2.76, Ti56 2.78", "C74": "H79 1.11, H78 1.11, C73 1.53, Ti57 2.32, Ti62 2.40, Ti58 2.40"}, "loewdin_charges_e": {"Ti57": 0.33, "Ti58": 0.3, "Zn65": 0.91, "C74": -0.66, "mean of all atoms": 0.15}, "moments_muB": {"cell": 4.14, "Ti57": -0.81, "Ti58": -1.1, "Zn65": -0.07, "C74": -0.08}, "work_function_eV": 4.05, "dipole_e_Å": 0.02, "other_bonds_since_the_reactants": "Ti52–Zn65, Ti53–Zn65, Ti56–Zn65, Ti57–C73, Ti57–C74, Ti57–H77 and Ti62–C74 formed"}]}, "structures": {"about": "Positions in Å of the reacting groups and the atoms that hold them, with the vacuum along +z. The slab is periodic in its plane, so two bonded atoms may be printed a cell apart. The minima and saddles are r²SCAN+rVV10's.", "the path's start": "Ti52 2.95 -1.69 12.91; Ti53 4.41 0.89 12.79; Ti56 5.86 -1.59 13.28; Ti57 7.30 0.89 12.78; Ti58 5.86 3.24 13.51; Ti62 8.75 3.33 12.91; Zn65 5.86 1.06 15.10; C66 5.86 -1.69 16.03; C67 5.86 -0.27 16.57; H68 5.86 -2.48 16.78; H69 4.95 -1.88 15.42; H70 6.76 -1.89 15.41; H71 6.74 -0.11 17.21; H72 4.98 -0.11 17.21; C73 5.86 3.26 17.07; C74 5.86 3.23 15.56; H75 6.74 2.75 17.47; H76 5.86 4.29 17.46; H77 4.98 2.76 17.47; H78 4.94 3.81 15.18; H79 6.77 3.82 15.18", "the saddle": "Ti52 2.95 -1.69 12.97; Ti53 4.39 0.85 12.75; Ti56 5.84 -1.61 13.04; Ti57 7.29 0.89 12.94; Ti58 5.89 3.23 13.38; Ti62 8.81 3.35 12.89; Zn65 5.62 0.64 15.10; C66 4.38 -1.19 17.01; C67 5.14 0.13 16.95; H68 4.11 -1.47 18.03; H69 3.45 -1.15 16.42; H70 4.97 -2.01 16.59; H71 6.06 0.07 17.54; H72 4.54 0.94 17.39; C73 7.01 3.02 16.69; C74 6.44 3.13 15.31; H75 7.97 2.49 16.67; H76 7.18 4.00 17.14; H77 6.34 2.46 17.35; H78 5.40 3.62 15.32; H79 7.10 3.90 14.72", "the path's end": "Ti52 2.98 -1.65 12.91; Ti53 4.41 0.80 12.83; Ti56 5.80 -1.63 12.89; Ti57 7.28 0.90 13.21; Ti58 5.86 3.32 13.04; Ti62 8.77 3.35 13.02; Zn65 4.38 -0.68 15.09; C66 3.49 -1.70 17.66; C67 4.45 -0.68 17.05; H68 3.52 -1.71 18.76; H69 2.46 -1.50 17.37; H70 3.72 -2.72 17.33; H71 5.48 -0.90 17.36; H72 4.22 0.33 17.41; C73 7.42 1.35 15.67; C74 7.34 2.60 14.79; H75 8.40 1.25 16.14; H76 6.65 1.34 16.45; H77 7.24 0.35 15.17; H78 6.45 3.19 15.12; H79 8.18 3.27 15.09"}, "notes_on_the_results": {"doubts": ["This slab's lowest state is magnetic in r²SCAN+rVV10, and more weakly so in RPBE, which wasn't checked against a measurement.", "An adsorbate that quenches this slab's large moments in r²SCAN+rVV10 pays for that, so it may bind too weakly there."]}, "run_times": ["search for the step's paths with the learned potential PET-MAD and D3(BJ) (79 atoms): 2,223 s on 16 vCPUs (Intel Xeon).", "first guesses at the step's saddles with the learned potential PET-MAD and D3(BJ) (79 atoms): 308 s on 16 vCPUs (Intel Xeon).", "searches for saddles and their ends with a learned potential, and not DFT, 3 runs (79 atoms): 10 to 291 s each on one shared H100.", "turning groups about their bonds, with no energies: 3 s on 4 vCPUs (AMD EPYC).", "relaxations with a learned potential, and not DFT, 2 runs (79 atoms): 30 to 51 s each on one shared H100.", "checks of the proposed structures with the learned potential PET-MAD and D3(BJ), 2 runs (79 atoms): 12 to 97 s each on 8 vCPUs (Intel Xeon).", "r²SCAN+rVV10 relaxation in our DFT code, with the learned potential PET-MAD choosing the steps, 9 runs (64 to 79 atoms): 275 to 1,784 s each on 32 vCPUs (AMD EPYC, Intel Xeon).", "r²SCAN+rVV10 single point in our DFT code, with a search for lower electronic states, 12 runs (64 to 79 atoms): 248 to 498 s each on 32 vCPUs (AMD EPYC, Intel Xeon).", "r²SCAN+rVV10 relaxation of a molecule in our DFT code, with the learned potential PET-MAD choosing the steps (15 atoms): 26 s on 8 vCPUs (AMD EPYC).", "r²SCAN+rVV10 single point of a molecule in our DFT code, with a search for lower electronic states (15 atoms): 30 s on 8 vCPUs (AMD EPYC).", "r²SCAN+rVV10 search for saddles and their ends in our DFT code, with the learned potential PET-MAD choosing the steps, 5 runs (79 atoms): 2,088 to 51,826 s each on 32 vCPUs (AMD EPYC).", "search for the lowest product with the learned potential PET-MAD and D3(BJ) (79 atoms): 215 s on 16 vCPUs (Intel Xeon).", "rev-vdW-DF2 single point of a molecule in our DFT code, with a search for lower electronic states (15 atoms): 25 s on 8 vCPUs (Intel Xeon).", "RPBE single point of a molecule in our DFT code, with a search for lower electronic states (15 atoms): 13 s on 8 vCPUs (Intel Xeon).", "rev-vdW-DF2 single point in our DFT code, with a search for lower electronic states (64 atoms): 643 s on 32 vCPUs (AMD EPYC).", "RPBE single point in our DFT code, with a search for lower electronic states (64 atoms): 239 s on 32 vCPUs (AMD EPYC).", "rev-vdW-DF2 single points on 3 structures in our DFT code, with a search for lower electronic states (79 atoms): 2,034 s on 32 vCPUs (Intel Xeon).", "RPBE single points on 3 structures in our DFT code, with a search for lower electronic states (79 atoms): 557 s on 32 vCPUs (AMD EPYC).", "r²SCAN+rVV10 force constants by finite differences in our DFT code, 4 runs (64 to 79 atoms): 1,168 to 2,959 s each on 32 vCPUs (AMD EPYC, Intel Xeon).", "r²SCAN+rVV10 force constants by finite differences in our DFT code (15 atoms): 472 s on 8 vCPUs (Intel Xeon)."]}